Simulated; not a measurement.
{"formula": "Rb4U3S10", "space_group": "Cmmm", "property": "orbital make-up of the electronic states", "method": {"name": "r²SCAN+rVV10, with Löwdin's projections of the states", "program": "our DFT code", "known_error": "In our tests on 61 crystals, our DFT code and VASP agreed within 0.05 eV on a centre and 1 point on a share nine times in ten, but another choice of orbitals often changes a share by 10 to 60% of itself, and typically moves a centre by 0.1 eV, or by 0.3 for an early metal's d and 0.7 for a metal's p."}, "notes": ["Our DFT code projects the states on free atoms' orbitals, made orthogonal by Löwdin's method, and our own script averages over energy, so counts and shares are approximate.", "A shell's centre is the mean energy of the middle 80% of its filled states, over all its element's atoms, and its marks are the means around their 10% and 90% points. Its count includes its share of the bonds, so a formally empty shell has one too.", "Energies are from the valence-band top, and states are counted down to −12 eV, or −17 for Rb 4p, U 6d and S 3p. A shell may have gaps between its marks, so its centre is a mean and needn't be a level. Weight in a distant band can pull a mark far out, and the centre too.", "In reality the 5f states of U are much changed by spin–orbit coupling and by correlation, which are left out, so their figures are only a rough guide.", "The shares of the highest filled and the lowest empty state are means over any states that are degenerate with them. Those within 0.3 eV can differ, since a flatter band nearby can outweigh that state.", "The rest of the states lies in shells that aren't named, such as most elements' outer s, or in no orbital, as between the atoms. Most metals' empty p shells aren't projected on, so their neighbours' counts and shares take in part of that weight.", "The d shell of U is wide enough to take in part of the neighbours' states, so its weight in the filled states can be too high.", "These states are calculated without spin–orbit coupling, which would split Rb 4p.", "The remaining notes are on the crystal's structure and ground state.", "A partly filled 5f shell has several states in r²SCAN, and a calculation can end in one that is up to 0.1 eV per atom above the lowest, with another gap and another ranking of the magnetic orders. An order of the 5f electrons can distort a crystal far more here than it really does: in our tests it strained a cubic one by 3.5%.", "The ground state's moments on uranium are the spins alone, without the orbital moments that spin–orbit coupling brings. The real moments on uranium, and their order, may be quite different, or they may vanish.", "r²SCAN puts the filled 5f levels of uranium too high and the empty ones too low, so the real gap may be much wider than r²SCAN's.", "r²SCAN+rVV10 can choose the wrong magnetic order, or give one to a crystal that really has none."], "caution": "The crystal's structure or ground state is in some doubt; see the notes after the results.", "structure": {"cell": {"a": 7.326, "b": 36.989, "c": 7.327}, "sites": [["Rb", "4i", 0, 0.2968, 0], ["Rb", "4i", 0, 0.431, 0], ["Rb", "4j", 0, 0.069, 0.5], ["Rb", "4j", 0, 0.2031, 0.5], ["U", "2a", 0, 0, 0], ["U", "2c", 0.5, 0, 0.5], ["U", "4i", 0, 0.1401, 0], ["U", "4j", 0, 0.3592, 0.5], ["S", "4i", 0, 0.0704, 0], ["S", "4i", 0, 0.2059, 0], ["S", "4j", 0, 0.2928, 0.5], ["S", "4j", 0, 0.4301, 0.5], ["S", "8o", 0.2495, 0, 0.2495], ["S", "16r", 0.2464, 0.1381, 0.2462]], "relaxed_in": "r²SCAN+rVV10", "starting_structure": "a calculated one from the Alexandria database"}, "values": {"filled_shells": {"Rb 4p": {"electrons_per_atom": 6.0, "centre_eV": -10.13, "lower_mark_eV": -10.3, "upper_mark_eV": -10.0}, "U 6d": {"electrons_per_atom": 2.8, "centre_eV": null, "lower_mark_eV": null, "upper_mark_eV": -1.9}, "U 5f": {"electrons_per_atom": 2.8, "centre_eV": -1.24, "lower_mark_eV": -2.4, "upper_mark_eV": -0.1}, "S 3p": {"electrons_per_atom": 4.5, "centre_eV": -1.96, "lower_mark_eV": -3.4, "upper_mark_eV": -0.7}}, "shares_within_0.3_eV_of_the_valence_band_top_percent": {"U 5f": 62, "S 3p": 38, "the rest": 1}, "shares_within_0.3_eV_of_the_conduction_band_bottom_percent": {"U 5f": 91, "S 3p": 5, "U 6d": 2, "the rest": 2}, "shares_of_the_highest_filled_state_percent": {"S 3p": 99}, "shares_of_the_lowest_empty_state_percent": {"U 5f": 99}, "other_spins_edge_below_the_valence_band_top_eV": 0.03, "other_spins_edge_above_the_conduction_band_bottom_eV": 0.02, "top_and_bottom_have_opposite_spins": true}, "ground_state": {"method": "r²SCAN+rVV10", "program": "our DFT code", "energy_above_hull_meV_per_atom": null, "magnetic_order": "ferrimagnetic", "kind_of_order_is_decided_in_this_method": false}, "notes_on_the_results": {"notes": ["Part of U 6d lies far down, among the s bands, which pull its lower mark down to −12.0 eV, and can pull its centre too, which comes out at −4.59 eV, so neither is given as a value.", "The highest energy at which Rb 4p holds most of the states is −9.88 eV, and the next band begins 5.75 eV above that.", "The remaining notes are on the crystal's structure and ground state.", "The crystal's structure is within 0.1 Å of space group I4/mmm.", "The crystal's relaxation began in space group I4/mmm with 17 atoms in the primitive cell, and didn't keep that symmetry.", "The magnetic order is undecided, since the lowest states are too close to rank with confidence.", "The f electrons can settle in several states here, and a plain start needn't reach the lowest. So after a first relaxation and search of the magnetic orders, our DFT code searched for it, on coarse settings and with no symmetry imposed. The r²SCAN+rVV10 structure and order were then found again, starting from that search's orbitals. A lower state may still exist, as in a larger cell. The crystal isn't compared with competing phases, since their orbitals weren't searched in that way. The ground state wasn't run with spin–orbit coupling, since such a run can't be started from chosen orbitals here."]}, "run_times": {"this_property": ["Our DFT code, r²SCAN+rVV10 single point with density of states (34 atoms, 4×4×4 k-mesh, 8×8×8 k-mesh for the density of states, spin-polarised): 19 min on 16 vCPUs (Intel Xeon)."]}}